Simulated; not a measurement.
{"formula": "AgBiP2Se6", "space_group": "R-3", "property": "lattice thermal conductivity", "of": {"temperature_K": 300}, "method": {"name": "the phonons' Boltzmann equation with three-phonon, four-phonon and isotope scattering, and wave-like tunnelling between branches, on forces from r²SCAN+rVV10", "program": "The DFT code, phono3py 4.13 and FourPhonon 1.3, with our own scripts for the force constants", "known_error": "In our tests near 300 K, some in PBEsol, crystals that were too anharmonic for this method or had imaginary modes came out at 0.3 to 4 times the measured value."}, "notes": ["An element's sites are numbered in the order in which the structure lists them.", "Wavevectors q are in the reciprocal axes of the conventional cell.", "The vibrations are calculated without spin–orbit coupling, which can shift them with such heavy atoms.", "The remaining notes are on the crystal's structure and ground state.", "r²SCAN+rVV10 puts Cu's and Ag's filled d levels too high, so such a compound's gap is typically 0.6 to 1.1 eV too narrow, and can close.", "With spin–orbit coupling a gap in r²SCAN+rVV10 is usually too narrow, so it needn't be nearer the real one than the gap without."], "caution": "Some of these results are doubtful; see the notes after them.", "values": {"conductivity_W_per_m_K": null}, "structure": {"cell": {"a": 6.665, "c": 40.044}, "sites": [["Ag", "6c", 0, 0, 0.0932], ["Bi", "6c", 0, 0, 0.4125], ["P", "6c", 0, 0, 0.2223], ["P", "6c", 0, 0, 0.2789], ["Se", "18f", 0.0009, 0.3746, 0.6274], ["Se", "18f", 0.0113, 0.6475, 0.8716]], "relaxed_in": "r²SCAN+rVV10", "starting_structure": "a measured one from the Crystallography Open Database"}, "ground_state": {"method": "r²SCAN+rVV10", "program": "dft", "energy_above_hull_meV_per_atom": 0, "magnetic_order": "none"}, "notes_on_the_results": {"notes": ["The conductivity isn't settled, since at 300 K the calculated widths of its phonons are on average 13.3% of their frequencies, and we trust this perturbation theory only up to 8%. Without four-phonon scattering, whose calculated rates are unsure once they are so high, the mean width would be 8.9%. The fitted force constants give no imaginary phonon.", "Much of the heat would pass by tunnelling between modes, which this method overestimates in a crystal of weakly bound layers, chains or molecules. The solution itself came to 0.29 W/(m K), as a mean over directions. That and the figures below may be far off, and count as no values. In our tests, crystals that were too anharmonic mostly came out at 0.4 to 0.9 times their measured conductivities, but CuI at 4 times. The force constants were fitted to the forces in 70 randomly displaced supercells, with Born charges found by perturbation theory with r²SCAN.", "By direction, the solution came to 0.32 W/(m K) in the plane of a and b, and 0.23 along c. The lowest isn't settled, since much of it is tunnelling between modes, which this method overestimates across weakly bound layers or chains.", "The heat capacity is 1.49 MJ/(m³ K). In displacements as large as classical thermal motion's, the cubic forces are 19% of the harmonic ones. The strongest bonds set that figure, which says little of a loosely held atom. Over all the modes, most of which carry little heat, the phonons' widths are on average 13.3% of their frequencies, and would be 8.9% without four-phonon scattering. Four-phonon collisions make 35% of the scattering of those that carry the heat.", "Half of the heat is carried by phonons below 17 cm⁻¹, and nine tenths below 145, in a spectrum that reaches 453 and whose widest gap runs from 298 to 424. Half is carried by free paths of over 5.9 nm, in modes that hold 0.39% of the heat capacity. Half is carried by phonons that are faster than 1.3 km/s, and half by those that live longer than 4.2 ps. These medians follow whichever modes still carry the heat, so more scattering can raise them.", "By frequency, in steps of 50 cm⁻¹ from zero, the shares of the heat are 82, 5, 4, 3, 0, 0, 0, 0 and 6%. By branch, counted from the lowest at each wavevector, the first 6 carry 28, 18, 13, 1, 1 and 8%, and the other 54 together 30%.", "These are the 8 modes with the largest shares of the heat on this mesh of 441 wavevectors, each with its number of equivalent wavevectors, its frequency, speed and lifetime, and their joint share: branch 3 at q = (0, 0, 1/3), ×2, 6 cm⁻¹, 2.2 km/s, 77 ps, 6.4%; branch 3 at q = (0, 0, 2/3), ×2, 12 cm⁻¹, 2.1 km/s, 49 ps, 4.7%; branch 1 at q = (0, 1/7, 1/3), ×6, 10 cm⁻¹, 1.3 km/s, 14 ps, 4.0%; branch 1 at q = (1/7, 0, 1/3), ×6, 10 cm⁻¹, 1.3 km/s, 13 ps, 4.0%; branch 1 at q = (1/7, 0, 0), ×6, 9 cm⁻¹, 1.0 km/s, 15 ps, 3.1%; branch 1 at q = (1/7, 0, 2/3), ×6, 13 cm⁻¹, 1.5 km/s, 8.8 ps, 2.9%; branch 1 at q = (0, 0, 1/3), ×2, 4 cm⁻¹, 1.4 km/s, 88 ps, 2.8%; branch 2 at q = (0, 0, 1/3), ×2, 4 cm⁻¹, 1.4 km/s, 88 ps, 2.8%. The modes nearest Γ also stand for the longer waves that the mesh misses, so their shares, and those of the lowest frequencies, depend on the mesh. The four-phonon rates are sampled at random, so the lifetime and share of a mode that is scattered mostly that way can be far off.", "It would be 38% higher without four-phonon scattering, the same with one isotope of each element, and the same by relaxation times. Tunnelling between modes gives 58% of it, or 0.17 W/(m K), which is left out of the shares of the heat above. In grains of 100 nm, whose walls scatter every phonon, it is 0.27 W/(m K), or 93% as much. Of the heat in those grains, tunnelling aside, half is carried below 19 cm⁻¹ and nine tenths below 170, and the lowest three branches carry 55%. Tunnelling isn't calculated again for the mean values without four-phonon scattering, with one isotope of each element and in grains, but is held at 0.17 W/(m K).", "By the fitted force constants, the lowest optical mode at Γ is 20 cm⁻¹, with 47% of its kinetic energy on Ag, 33% on Se (18% on Se2 and 15% on Se1) and 19% on Bi; and the lowest mode of the waves that double the cell, at q = (0, 0, 3/2), is 15 cm⁻¹, moving the atoms mostly perpendicular to c, with 50% of its kinetic energy on Se (29% on Se2 and 21% on Se1), 24% on Bi and 19% on Ag. Under 40 cm⁻¹ the fit can be off by tens of cm⁻¹, and can hide a weak instability.", "At 300 K its phonons are strongly damped. Heat then also shifts their frequencies, which is left out, and can change the value by a third or more.", "A separate calculation of its harmonic spectrum, by frozen waves, found no imaginary mode at its own wavevectors.", "The remaining notes are on the crystal's structure and ground state.", "The ground state's band edges weren't searched for again with spin–orbit coupling, so its gap with that may be too wide."]}, "run_times": {"this_property": ["Drawing of randomly displaced supercells: 2 s on 4 vCPUs (AMD EPYC).", "r²SCAN+rVV10 single point, 74 runs: from 20 s (80 atoms, 3 k-points) to 1.7 min (100 atoms, 4 k-points) on 16 vCPUs (AMD EPYC), summing to 54 min.", "r²SCAN DFPT permittivity and Born charges with their ground state (20 atoms, 32 k-points, further k-points of its own for the field's response): 3.0 min on 16 vCPUs (AMD EPYC).", "phono3py and FourPhonon, phonon Boltzmann transport with three-phonon scattering and randomly sampled four-phonon processes, after a fit of force constants to given forces (20 atoms, 441 three-phonon q-points): 7.9 min on 16 vCPUs (AMD EPYC).", "Together these used 17 vCPU-hours."]}}